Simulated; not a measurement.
{"formula": "EuSi2", "space_group": "P6/mmm", "property": "plasma frequency and Fermi velocity", "method": {"name": "r²SCAN", "program": "The DFT code and BoltzTraP2 26.3.1", "known_error": "In our tests on 28 metals, its plasma frequencies missed the measured ones by 13% in the median and were mostly too high, most of all in the magnets Fe and FeSn, at 1.7 and 2.6 times the measured."}, "notes": ["BoltzTraP2 interpolated the bands from 7085 irreducible k-points. The sums over the Fermi surface are at 300 K, without spin–orbit coupling. The plasma frequency is Drude's, unscreened. All electrons are taken to have one mean free path λ, which isn't calculated. Correlations that make electrons heavier are left out.", "These are the figures of the magnetic order that is given, and can change much with that order.", "The remaining notes are on the crystal's structure and ground state.", "A real form can lie above another if it is made at high pressure or temperature. DFT can also misrank two forms, as r²SCAN puts rutile above anatase, and hcp Co above bcc.", "r²SCAN puts Eu's filled 4f levels too high, which narrows the gap of a compound of divalent Eu or closes it, and its volume can be 5% too small. It also binds trivalent Eu too weakly, by about 0.6 eV for each Eu atom beyond its usual error, in our test against measurement.", "r²SCAN can choose the wrong magnetic order in a metal."], "caution": "The crystal's structure or ground state is in some doubt; see the notes after the results.", "values": {"plasma_frequency_eV": 3.23, "rms_fermi_velocity_1e5_m_per_s": 4.21, "resistivity_times_mean_free_path_1e-16_ohm_m2": 21.3, "lowest_plasma_frequency_eV": 2.47, "highest_plasma_frequency_eV": 3.54, "resistivity_times_mean_free_path_along_best_axis_1e-16_ohm_m2": 18.1, "resistivity_times_mean_free_path_along_worst_axis_1e-16_ohm_m2": 32.8}, "structure": {"cell": {"a": 4.057, "c": 4.286}, "sites": [["Eu", "1a", 0, 0, 0], ["Si", "2d", "1/3", "2/3", 0.5]], "relaxed_in": "r²SCAN", "starting_structure": "a calculated one from the Materials Project"}, "ground_state": {"method": "r²SCAN", "program": "dft", "energy_above_hull_meV_per_atom": 40, "magnetic_order": "antiferromagnetic"}, "notes_on_the_results": {"notes": ["The plasma frequency is 3.54 eV in the ab plane and 2.47 along c, with a root mean square of 3.23. On their own k-mesh, these sums have 0.46 states per eV and atom at the Fermi level.", "The resistivity times λ is 18.1 × 10⁻¹⁶ Ω m² in the ab plane and 32.8 along c, with a harmonic mean of 21.3.", "The remaining notes are on the crystal's structure and ground state.", "The crystal lies 40 meV per atom above another structure of this formula, a measured one (COD 1527357) in space group I4_1/amd.", "A non-collinear magnetic order, of which none was calculated, is likely to be lower."]}, "run_times": {"this_property": ["r²SCAN single point with band energies, 25 runs (12 atoms, 1,024 k-points, spin-polarised): from 34 s (bands at 63 k-points) to 85 s (bands at 648 k-points) on 16 vCPUs, summing to 25 min.", "BoltzTraP2, band interpolation and Boltzmann transport, 5 runs (12 atoms, 16 bands): from 6 s (63 irreducible k-points) to 62 s (2,592 irreducible k-points) on 4 vCPUs (AMD EPYC), summing to 99 s.", "BoltzTraP2, band interpolation and Boltzmann transport (12 atoms, 16 bands, 7,085 irreducible k-points): 3.3 min on 32 vCPUs (AMD EPYC).", "Together these used 8.5 vCPU-hours."]}}